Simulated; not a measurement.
{"material": "amorphous SiO₂/largely crystalline HfO₂ with an oxide layer of 50% Ba and 50% Yb", "family": "dipole layers between amorphous silica and largely crystalline hafnia", "design": {"dopant": "Ba", "codopant": "Yb", "share": 50}, "added_cations_1e14_per_cm2": {"Ba": 3.63, "Yb": 3.63}, "method": "Learned potentials made this structure. NEP89 quenched the two films, and PET-MAD relaxed them, and then, with every mass set to 25 u, melted the middle of the stack at 5000 K, held it at 3200 K for 4.5 ps, cooled it to 1400 K in 9 ps and then to 100 K, and relaxed it. r²SCAN in VASP at 420 eV (PAW, Γ point, dipole correction) then relaxed it for up to 12 steps, towards 0.12 eV/Å. Atoms tagged 0 stayed where the potentials put them, and those tagged 2 moved as one body. A threshold shift is the vacuum step of a blank, which is the same stack with a layer of HfO₂, less this stack's. The learned potential is poor for open 4f shells, so it melted Lu in place of Yb, and only the DFT relaxation tells the two apart. There Yb is trivalent, with its 4f electrons held in the core, so their levels are left out of the gap. Our DFT code has no PAW file of Eu, Gd or Yb with 4f in the core, so VASP calculated these cells. The undoped ones are our DFT code's.", "check_against_measurements": "This method missed its check: for six elements, differences between mean shifts were 0.32 V off, where 0.25 was allowed and predicting no change gives 0.44. That supports a large change's direction, and not its size. The other quantities are unchecked. No measured shift was compared for Ba. No measured shift was compared for Yb.", "limits": "There is no silicon channel, gate metal or fixed charge, and the layer was put at the interface by hand. The potentials have no explicit long-range electrostatics. PET-MAD's energies favour large dipoles more than r²SCAN's do, so it probably exaggerates differences between layers. The slab's free faces can set its gap. The melt's height is fixed by an assumed volume for each oxide, which the added thickness mostly repeats.", "note": "This is one small glass. Its step scatters from glass to glass by 0.6 to 1.2 V, depending on the layer, so only the mean of many is a prediction. A state's shares are of its weight inside VASP's PAW spheres, and another division would give other shares.", "zero_of_the_shifts": "The blank only adds HfO₂ to HfO₂, which should shift nothing, yet its vacuum step lies 0.26 ± 0.05 V from that of the stack with no layer, for an unknown cause. So the zero of these shifts is unsure by about that much, and those from the blank were mostly more negative than the measured ones.", "threshold_shift_of_all_cells_V": {"mean": -0.922, "standard_error": 0.08, "cells": 127, "mean_from_the_stack_with_no_layer": -0.654}, "r2SCAN": {"vacuum_step_hafnia_less_silica_eV": -1.448, "slab_gap_eV": 3.752, "highest_filled_state_shares": {"O": 0.89, "Si": 0.0, "Hf": 0.0, "Ba": 0.01, "Yb": 0.08}, "lowest_empty_state_shares": {"O": 0.14, "Si": 0.0, "Hf": 0.86, "Ba": 0.0, "Yb": 0.0}, "threshold_shift_V": -0.178, "largest_force_left_eV_per_angstrom": 0.2, "dopants": {"Ba": {"effective_coordination_number": 4.96, "oxygen_bond_angstrom": 2.664, "share_of_its_oxygens_on_Si": 0.47, "share_of_its_oxygens_on_Hf": 0.59}, "Yb": {"effective_coordination_number": 5.46, "oxygen_bond_angstrom": 2.212, "share_of_its_oxygens_on_Si": 0.52, "share_of_its_oxygens_on_Hf": 0.52}}, "Si_O_Si_bridges": 41, "oxygens_on_one_Si": 14, "O_O_bonds": 0}, "structure_from_the_learned_potentials": {"cell_angstrom": [10.5, 10.5, 29.0], "elements": "O Si O O O O O O O O O O O Si Si Si O O Si Si O O O O Si Si O Si Si O Si O Si O O O O Si O Si Si O O O Si O O O O O Si O O O O O O O Si O Si O Si O O Si Si Si Si O O O O Hf O O O Hf O O O Hf O O Hf O O Hf Hf O O Hf O O O O Hf O O O O Hf Hf O Hf O Hf Hf O Hf O O O Hf O O Hf O O Hf O O O Hf Hf O Hf O O O O Hf Hf O O Hf O O O O O Hf O O O Ba Yb Ba Yb O O Ba O O Yb O O Yb O O Ba O", "tags": "100110001110111100110010000011100110110001111101011010011110000111001100121121222111221122211111122121222221211212221121221121112212211221112221111111111111111111", "positions_angstrom": [[7.265, 6.384, 14.24], [8.002, 7.991, 5.888], [7.133, 3.147, 7.259], [7.958, 6.494, 9.278], [2.646, 5.784, 10.845], [8.863, 3.274, 5.351], [6.727, 7.056, 5.501], [1.797, 2.548, 8.338], [10.25, 4.239, 12.64], [4.526, 1.308, 12.678], [3.66, 7.898, 9.596], [3.029, 1.208, 6.424], [8.359, 8.921, 14.159], [7.456, 9.096, 10.879], [9.786, 3.049, 11.717], [4.508, 9.45, 14.689], [7.755, 9.486, 5.226], [6.931, 1.698, 5.002], [5.088, 2.781, 13.032], [3.537, 0.183, 12.152], [6.109, 5.636, 7.634], [7.339, 0.576, 7.362], [10.382, 3.228, 10.197], [2.779, 5.827, 8.24], [5.842, 5.8, 6.047], [6.678, 1.872, 8.129], [9.803, 2.257, 7.807], [6.895, 0.259, 5.804], [4.547, 9.223, 9.507], [0.408, 6.854, 13.76], [0.671, 6.44, 15.341], [10.271, 7.116, 8.019], [10.006, 3.238, 6.488], [3.969, 10.179, 10.691], [5.625, 3.315, 11.596], [5.298, 10.439, 5.806], [7.181, 4.292, 9.76], [6.937, 3.063, 10.731], [10.113, 4.796, 6.934], [2.876, 5.554, 6.64], [8.895, 7.682, 8.677], [6.974, 1.814, 9.7], [8.152, 2.902, 11.79], [3.867, 8.547, 15.884], [7.208, 7.882, 13.618], [10.146, 1.509, 12.215], [8.03, 8.326, 7.472], [5.161, 5.902, 9.901], [1.516, 6.285, 6.055], [2.081, 0.878, 12.003], [0.616, 0.386, 11.457], [4.183, 9.732, 7.971], [7.252, 7.862, 11.975], [0.881, 2.665, 5.839], [4.234, 6.1, 5.916], [8.84, 8.71, 9.948], [4.837, 0.381, 15.362], [3.518, 9.572, 13.372], [3.558, 6.273, 9.668], [3.01, 3.944, 6.446], [10.464, 6.344, 6.595], [6.355, 4.455, 5.232], [4.367, 0.51, 7.009], [0.581, 7.965, 16.012], [0.484, 0.737, 9.847], [6.57, 5.646, 9.163], [2.219, 2.569, 6.758], [7.271, 3.165, 5.646], [0.375, 2.163, 9.05], [6.152, 9.062, 9.836], [9.401, 7.14, 5.589], [5.075, 1.674, 7.912], [9.302, 7.467, 18.258], [9.199, 10.084, 23.57], [4.052, 1.695, 20.238], [2.054, 5.629, 15.476], [5.698, 8.621, 22.177], [7.437, 3.275, 18.534], [2.199, 0.844, 21.99], [2.2, 3.369, 22.178], [7.449, 0.878, 23.946], [9.315, 6.31, 19.777], [0.354, 2.102, 20.286], [9.947, 5.468, 15.808], [7.448, 7.502, 22.466], [3.947, 6.128, 23.938], [5.299, 7.016, 17.938], [5.871, 1.983, 15.986], [2.199, 10.086, 23.571], [3.95, 8.936, 23.998], [9.197, 0.838, 21.987], [3.846, 8.549, 17.89], [7.384, 6.934, 20.258], [6.388, 2.455, 14.017], [7.555, 0.802, 15.905], [0.726, 5.089, 19.353], [0.272, 3.335, 18.591], [3.949, 0.878, 23.942], [2.199, 8.619, 22.179], [5.805, 8.576, 14.197], [5.7, 6.095, 21.985], [4.136, 3.175, 18.655], [3.949, 2.253, 22.471], [9.199, 3.364, 22.182], [5.699, 4.838, 23.567], [7.446, 3.688, 23.997], [3.947, 7.504, 22.468], [9.533, 1.364, 16.288], [7.448, 8.936, 23.993], [5.538, 6.224, 19.755], [5.931, 4.308, 19.283], [0.45, 3.685, 23.997], [5.883, 1.806, 18.202], [5.7, 10.087, 23.57], [9.2, 8.615, 22.179], [0.446, 6.126, 23.947], [9.25, 0.564, 19.769], [7.457, 2.048, 20.328], [9.202, 6.088, 21.986], [2.062, 0.828, 19.835], [2.193, 6.092, 21.988], [3.949, 3.688, 23.996], [2.21, 2.507, 18.648], [2.208, 6.296, 19.878], [0.448, 7.499, 22.472], [10.328, 0.341, 14.835], [5.961, 0.564, 19.892], [3.609, 4.932, 19.45], [0.449, 8.935, 23.998], [7.448, 6.129, 23.938], [5.218, 9.689, 18.718], [2.198, 4.836, 23.57], [7.448, 2.251, 22.472], [0.483, 7.396, 20.382], [9.641, 10.28, 17.695], [0.449, 2.25, 22.471], [5.699, 3.37, 22.176], [3.968, 7.425, 20.348], [8.888, 4.534, 18.96], [0.457, 10.068, 19.985], [5.701, 0.844, 21.989], [9.199, 4.836, 23.57], [0.447, 0.876, 23.942], [2.498, 10.03, 18.384], [7.215, 3.628, 16.538], [4.517, 5.753, 15.445], [0.527, 8.701, 18.129], [1.562, 3.261, 14.415], [10.493, 8.908, 14.089], [7.639, 10.427, 11.737], [2.28, 7.333, 18.2], [7.453, 8.789, 17.196], [0.428, 2.78, 16.714], [4.371, 3.267, 16.702], [8.401, 4.564, 14.874], [9.09, 2.599, 14.634], [0.343, 9.417, 11.994], [8.184, 0.918, 13.576], [7.626, 9.964, 19.778], [9.086, 2.065, 18.335], [0.398, 6.445, 11.278], [4.088, 3.731, 13.792]]}, "structure_after_r2SCAN": {"cell_angstrom": [10.5, 10.5, 29.0], "elements": "O Si O O O O O O O O O O O Si Si Si O O Si Si O O O O Si Si O Si Si O Si O Si O O O O Si O Si Si O O O Si O O O O O Si O O O O O O O Si O Si O Si O O Si Si Si Si O O O O Hf O O O Hf O O O Hf O O Hf O O Hf Hf O O Hf O O O O Hf O O O O Hf Hf O Hf O Hf Hf O Hf O O O Hf O O Hf O O Hf O O O Hf Hf O Hf O O O O Hf Hf O O Hf O O O O O Hf O O O Ba Yb Ba Yb O O Ba O O Yb O O Yb O O Ba O", "tags": "100110001110111100110010000011100110110001111101011010011110000111001100121121222111221122211111122121222221211212221121221121112212211221112221111111111111111111", "positions_angstrom": [[7.407, 6.304, 14.1], [8.002, 7.991, 5.888], [7.133, 3.147, 7.259], [7.967, 6.496, 9.276], [2.683, 5.702, 10.84], [8.863, 3.274, 5.351], [6.727, 7.056, 5.501], [1.797, 2.548, 8.338], [10.184, 4.251, 12.619], [4.57, 1.301, 12.61], [3.694, 7.855, 9.59], [3.029, 1.208, 6.424], [8.515, 8.805, 14.027], [7.472, 9.075, 10.816], [9.805, 3.024, 11.691], [4.676, 9.407, 14.6], [7.755, 9.486, 5.226], [6.931, 1.698, 5.002], [5.197, 2.739, 12.966], [3.593, 0.159, 12.115], [6.109, 5.636, 7.634], [7.339, 0.576, 7.362], [10.43, 3.235, 10.189], [2.779, 5.827, 8.24], [5.842, 5.8, 6.047], [6.678, 1.872, 8.129], [9.803, 2.257, 7.807], [6.895, 0.259, 5.804], [4.56, 9.191, 9.483], [0.664, 6.753, 13.613], [0.898, 6.355, 15.208], [10.271, 7.116, 8.019], [10.006, 3.238, 6.488], [3.986, 10.162, 10.647], [5.663, 3.308, 11.522], [5.298, 10.439, 5.806], [7.236, 4.274, 9.713], [6.981, 3.049, 10.684], [10.113, 4.796, 6.934], [2.876, 5.554, 6.64], [8.895, 7.682, 8.677], [7.004, 1.785, 9.684], [8.188, 2.867, 11.739], [4.064, 8.509, 15.804], [7.327, 7.804, 13.499], [10.197, 1.483, 12.14], [8.03, 8.326, 7.472], [5.183, 5.853, 9.901], [1.516, 6.285, 6.055], [2.123, 0.84, 11.989], [0.676, 0.357, 11.397], [4.183, 9.732, 7.971], [7.307, 7.8, 11.861], [0.881, 2.665, 5.839], [4.234, 6.1, 5.916], [8.864, 8.736, 9.909], [5.075, 0.332, 15.239], [3.625, 9.547, 13.329], [3.584, 6.23, 9.668], [3.01, 3.944, 6.446], [10.464, 6.344, 6.595], [6.355, 4.455, 5.232], [4.367, 0.51, 7.009], [0.785, 7.881, 15.865], [0.525, 0.725, 9.8], [6.591, 5.632, 9.156], [2.219, 2.569, 6.758], [7.271, 3.165, 5.646], [0.384, 2.157, 9.035], [6.168, 9.036, 9.785], [9.401, 7.14, 5.589], [5.075, 1.674, 7.912], [9.597, 7.438, 18.082], [9.506, 10.068, 23.33], [4.353, 1.689, 20.04], [2.272, 5.547, 15.389], [6.005, 8.605, 21.936], [7.74, 3.266, 18.313], [2.506, 0.828, 21.75], [2.506, 3.353, 21.938], [7.756, 0.862, 23.705], [9.624, 6.259, 19.559], [0.64, 2.099, 20.06], [10.159, 5.373, 15.628], [7.755, 7.486, 22.226], [4.254, 6.113, 23.697], [5.618, 6.993, 17.752], [6.113, 1.936, 15.865], [2.506, 10.07, 23.331], [4.257, 8.92, 23.757], [9.504, 0.822, 21.746], [4.15, 8.497, 17.796], [7.694, 6.893, 20.043], [6.528, 2.384, 13.887], [7.783, 0.74, 15.775], [1.028, 5.051, 19.131], [0.565, 3.306, 18.356], [4.256, 0.862, 23.701], [2.506, 8.603, 21.939], [5.944, 8.512, 14.076], [6.006, 6.079, 21.744], [4.441, 3.162, 18.484], [4.255, 2.238, 22.23], [9.505, 3.348, 21.941], [6.006, 4.822, 23.326], [7.752, 3.672, 23.756], [4.254, 7.489, 22.228], [9.772, 1.318, 16.119], [7.754, 8.92, 23.753], [5.847, 6.19, 19.548], [6.244, 4.299, 19.056], [0.757, 3.669, 23.756], [6.17, 1.799, 18.026], [6.006, 10.071, 23.33], [9.507, 8.599, 21.938], [0.753, 6.11, 23.706], [9.552, 0.554, 19.551], [7.76, 2.042, 20.108], [9.509, 6.072, 21.745], [2.358, 0.83, 19.62], [2.5, 6.077, 21.747], [4.256, 3.672, 23.756], [2.512, 2.511, 18.464], [2.5, 6.247, 19.652], [0.755, 7.483, 22.231], [10.448, 0.228, 14.663], [6.27, 0.555, 19.68], [3.936, 4.919, 19.276], [0.756, 8.919, 23.757], [7.755, 6.113, 23.697], [5.531, 9.692, 18.51], [2.505, 4.821, 23.329], [7.754, 2.235, 22.231], [0.789, 7.365, 20.155], [9.926, 10.248, 17.535], [0.756, 2.234, 22.23], [6.005, 3.354, 21.935], [4.265, 7.422, 20.106], [9.198, 4.509, 18.708], [0.756, 10.078, 19.796], [6.008, 0.828, 21.749], [9.506, 4.82, 23.33], [0.753, 0.86, 23.701], [2.811, 9.989, 18.241], [7.467, 3.565, 16.343], [4.742, 5.722, 15.302], [0.821, 8.662, 17.974], [1.748, 3.264, 14.229], [10.664, 8.806, 13.964], [7.643, 10.392, 11.692], [2.561, 7.294, 18.0], [7.735, 8.747, 17.025], [0.746, 2.662, 16.512], [4.642, 3.23, 16.548], [8.632, 4.497, 14.616], [9.286, 2.512, 14.504], [0.392, 9.371, 11.873], [8.332, 0.806, 13.51], [7.926, 9.969, 19.586], [9.379, 2.053, 18.121], [0.432, 6.393, 11.152], [4.236, 3.72, 13.731]]}, "run_times": ["melt and quench of 2 cells with the learned potential PET-MAD, 64 runs (162 atoms): 2,030 to 5,521 s each on 4 vCPUs (AMD EPYC, Intel Xeon).", "r²SCAN relaxation in VASP, 128 runs (162 atoms): 865 to 6,816 s each on 16 vCPUs (AMD EPYC, Intel Xeon).", "HSE06 single point in VASP, 4 runs (162 atoms): 1,138 to 2,024 s each on 16 vCPUs (AMD EPYC, Intel Xeon)."]}